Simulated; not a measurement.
{"formula": "Au8ZnAl2", "space_group": "P-1", "property": "orbital make-up of the electronic states", "method": {"name": "r²SCAN, with Löwdin's projections of the states", "program": "our DFT code", "known_error": "In our tests on 61 crystals, our DFT code and VASP agreed within 0.05 eV on a centre and 1 point on a share nine times in ten, but another choice of orbitals often changes a share by 10 to 60% of itself, and typically moves a centre by 0.1 eV, or by 0.3 for an early metal's d and 0.7 for a metal's p."}, "notes": ["Our DFT code projects the states on free atoms' orbitals, made orthogonal by Löwdin's method, and our own script averages over energy, so counts and shares are approximate.", "A shell's centre is the mean energy of the middle 80% of its filled states, over all its element's atoms, and its marks are the means around their 10% and 90% points. Its count includes its share of the bonds, so a formally empty shell has one too.", "In our tests against measurement (in arXiv:1505.05245 and arXiv:2007.11150), r²SCAN put the d states of Zn and Cd 1.6 to 3.2 eV too high.", "Energies are from the Fermi level, and states are counted down to −12 eV, or −17 for Zn 3d and Al 3p. A shell may have gaps between its marks, so its centre is a mean and needn't be a level. Weight in a distant band can pull a mark far out, and the centre too.", "Densities of states are of both spins, and are converged to about 5%, except beside narrow peaks and in dips. Those at the Fermi level are averaged over about 0.1 eV, so beside a steep edge they take in its tail.", "These states are calculated without spin–orbit coupling, which would split Au 5d."], "caution": "Some of these results are doubtful; see the notes after them.", "values": {"filled_shells": {"Au 5d": {"electrons_per_atom": 9.7, "centre_eV": -4.92, "lower_mark_eV": -6.8, "upper_mark_eV": -3.1}, "Zn 3d": {"electrons_per_atom": 10.0, "centre_eV": -7.67, "lower_mark_eV": -8.0, "upper_mark_eV": -6.6}, "Al 3p": {"electrons_per_atom": 2.6, "centre_eV": -4.37, "lower_mark_eV": -7.9, "upper_mark_eV": -0.7}}, "states_at_the_fermi_level_per_eV_per_atom": 0.22, "mean_states_per_eV_per_atom_in_ranges_from_the_fermi_level": {"−1.5 to 0 eV": 0.28, "−0.3 to 0 eV": 0.22, "0 to 0.3 eV": 0.23, "0 to 1.5 eV": 0.23}, "shares_at_the_fermi_level_percent": {"Al 3p": 25, "Au 5d": 20, "the rest": 55}, "states_at_the_fermi_level_per_eV_per_atom_of_its_element": {"Au 5d": 0.06, "Zn 3d": 0.004, "Al 3p": 0.3}}, "structure": {"cell": {"a": 4.827, "b": 5.985, "c": 7.423, "alpha": 109.05, "beta": 107.32, "gamma": 96.23}, "sites": [["Au", "2i", 0.1764, 0.9575, 0.374], ["Au", "2i", 0.216, 0.4448, 0.3364], ["Au", "2i", 0.2921, 0.648, 0.038], ["Au", "2i", 0.3689, 0.8609, 0.7596], ["Zn", "1a", 0, 0, 0], ["Al", "2i", 0.2684, 0.3717, 0.6776]], "relaxed_in": "r²SCAN", "starting_structure": "a calculated one from the Alexandria database"}, "ground_state": {"method": "r²SCAN", "program": "our DFT code", "energy_above_hull_meV_per_atom": 8, "magnetic_order": "none"}, "notes_on_the_results": {"notes": ["Within 1.5 eV of the Fermi level the density of states, per eV and atom and averaged over about 0.1 eV, is highest (0.32) at −0.90 eV. Within 1.5 eV of the Fermi level it is lowest (0.20) at +0.90 eV.", "The rest of the states lies in shells that aren't named, such as most elements' outer s, or in no orbital, as between the atoms. At the Fermi level it is so large that the named shells are a poor description. Most metals' empty p shells aren't projected on, so their neighbours' counts and shares take in part of that weight."]}, "run_times": {"this_property": ["Our DFT code, r²SCAN single point with density of states (11 atoms, 336 k-points, 1,800-point k-mesh for the density of states): 87 s on 16 vCPUs (AMD EPYC)."]}}